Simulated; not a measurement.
{"formula": "IrZn3", "space_group": "I4/mmm", "property": "Mössbauer parameters", "of": {"nucleus": "193Ir"}, "method": {"name": "r²SCAN", "program": "dft", "known_error": "These runs use's own PAW data, which differ from the ground state's."}, "notes": ["Spin–orbit coupling is left out, which can move the gradients at and beside Ir. In our tests it moved some heavy elements' by next to nothing, and Bi's in Bi₂Se₃ by over half."], "values": {"sites": {"Ir": {"isomer_shift_mm_per_s": -0.78, "quadrupole_splitting_mm_per_s": -0.48, "Vzz_1e21_V_per_m2": -3.12, "asymmetry": 0, "Vzz_axis": "along c"}}}, "structure": {"cell": {"a": 3.785, "c": 15.154}, "sites": [["Ir", "4e", 0, 0, 0.1222], ["Zn", "4c", 0, 0.5, 0], ["Zn", "4d", 0, 0.5, 0.25], ["Zn", "4e", 0, 0, 0.3733]], "relaxed_in": "r²SCAN", "starting_structure": "a calculated one from the Alexandria database"}, "ground_state": {"method": "r²SCAN", "program": "dft", "energy_above_hull_meV_per_atom": 10, "magnetic_order": "none"}, "notes_on_the_results": {"notes": ["The parameters are for atoms at rest. Velocities are for the γ ray of 73 keV. The splitting has the sign of eQVzz, for the ground level's tabulated quadrupole moment Q of +751 mb (Stone, IAEA, INDC(NDS)-0833, 2021).", "By Löwdin's projections in the DFT code, Ir's d orbitals hold 8.65 electrons, and dxy + dx²−y² − (dxz + dyz)/2 − dz² is +0.03, with z along the axis of Vzz. These counts move charge from anions to cations, so they compare only between sites with like neighbours, and to about 0.03 electron. A positive imbalance makes Vzz more positive, but uneven p orbitals, which aren't counted, often outweigh it.", "The isomer shift is against Ir metal, from the density at the nucleus by a straight line that is fitted to the measured shifts of 7 sites. So few sites make the known error itself unsure, and five of them are complex ions, which we calculated in salts of our own choice."]}, "run_times": {"this_property": ["r²SCAN single point with electric field gradients (8 atoms, 3,888 k-points): 48 s on 4 vCPUs (Intel Xeon).", "r²SCAN single point with electric field gradients on a coarser k-mesh as a check (8 atoms, 1,728 k-points): 40 s on 4 vCPUs (Intel Xeon).", "r²SCAN single point (8 atoms, 800 k-points): 24 s on 4 vCPUs (Intel Xeon).", "Together these used 7.5 vCPU-minutes."]}}